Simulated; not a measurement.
{"formula": "Mn15O20Br6", "space_group": "Fm-3m", "property": "Bader charges", "method": {"name": "r²SCAN+U (U = 1.7 eV on Mn), with Bader's analysis of the density", "program": "our DFT code", "known_error": "In our tests on over 100 crystals, our DFT code's and VASP's mean charges of an element differed by 0.01 e in the median, and by about 0.3 e at most, in perchlorates, where our DFT code's match a calculation with all the electrons."}, "notes": ["Sites are numbered by element in the order of the structure's list, and are given only where an element's atoms differ by 0.05 e or more.", "A Bader charge is not an oxidation state: in a salt it's usually smaller, and in an alloy it also counts how the atoms share the space.", "Our own script averages the atoms' charges, and gives any maximum of the density on a bond between two like atoms of a non-metal or metalloid to those atoms.", "The remaining notes are on the crystal's structure and ground state.", "In our tests on oxides of divalent Mn or Ni, the gap in r²SCAN with a U was mostly too narrow, by up to 1.8 eV.", "r²SCAN+U can choose the wrong magnetic order, or give one to a crystal that really has none."], "caution": "The crystal's structure or ground state is in some doubt; see the notes after the results.", "structure": {"cell": {"a": 13.07}, "sites": [["Mn", "4a", 0, 0, 0], ["Mn", "8c", 0.25, 0.25, 0.25], ["Mn", "48h", 0, 0.1756, 0.1756], ["O", "32f", 0.1002, 0.1002, 0.1002], ["O", "48g", 0.1003, 0.25, 0.25], ["Br", "24e", 0.3019, 0, 0]], "relaxed_in": "r²SCAN+U (U = 1.7 eV on Mn)", "starting_structure": "a calculated one from the Materials Project"}, "values": {"mean_charges_e": {"Mn": 1.8, "O": -1.17, "Br": -0.62}, "charges_of_unlike_sites_e": {"Mn1": 1.6, "Mn2": 2.08, "Mn3": 1.77, "O1": -1.22, "O2": -1.13}, "mean_basin_volumes_Å3": {"Mn": 8.5, "O": 12.2, "Br": 31.2}}, "ground_state": {"method": "r²SCAN+U", "program": "our DFT code", "energy_above_hull_meV_per_atom": 0, "magnetic_order": "antiferromagnetic"}, "notes_on_the_results": {"notes": ["The remaining notes are on the crystal's structure and ground state.", "In its magnetic order, a distortion shifts atoms by up to 0.01 Å, which is averaged out in the structure that is given."]}, "run_times": {"this_property": ["Our DFT code, r²SCAN+U single point with Bader charges (82 atoms, 32 k-points, spin-polarised): 3.6 min on 16 vCPUs (AMD EPYC)."]}}